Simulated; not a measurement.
{"formula": "Si", "space_group": "P6_3/mmc", "property": "point defect", "of": {"defect": "N on Si's site"}, "method": {"name": "HSE06 supercell at one k-point, with the atoms held where r²SCAN left them after a search in PBEsol, and corrected for its size", "program": "VASP 6.6.1, with our DFT code for the band gap and the permittivities, and pydefect 0.10.1 for the correction", "known_error": "Twenty donors' levels were 0.13 eV from measured ones on average, but the eight deeper than 0.1 eV were 0.3 off and the worst 1.2."}, "notes": ["Charges from +1 to −1 were calculated, in a supercell of 48 atoms whose images lie 9.9 Å apart. There, at one mean-value k-point, away from Γ, VASP relaxed nine defect structures with PBEsol, and then, with r²SCAN, the best at each charge that the defect held. A relaxation stops, often at its first step in the second functional, once it is predicted to gain under 4 meV more in the first or 8 meV in the second, and that gain is counted. One that runs out of steps may have up to 50 meV left. The size correction (after Kumagai and Oba) uses a static permittivity of 11.4 to 12.3 by axis.", "Only the nearest neighbours are listed, so longer bonds may be left out."], "caution": "The crystal's structure or ground state is in some doubt; see the notes after the results.", "structure": {"cell": {"a": 3.833, "c": 6.341}, "sites": [["Si", "4f", "1/3", "2/3", 0.0631]], "relaxed_in": "r²SCAN", "starting_structure": "a calculated one from the Materials Project"}, "values": {"host_band_gap_eV": 0.97, "stable_charges": [1, -1], "further_charges_may_be_stable": true, "transition_levels": [{"charges": "+1/-1", "above_valence_band_eV": 0.44, "below_conduction_band_eV": 0.53}]}, "ground_state": {"method": "r²SCAN", "program": "our DFT code", "energy_above_hull_meV_per_atom": 13, "magnetic_order": "none"}, "notes_on_the_results": {"notes": ["VASP then ran HSE06 on three of the defect's structures and on the perfect cell, with the atoms held. Those are the states that were stable in r²SCAN or might become so, and the hybrid hasn't tested any other charge. The valence-band top is the perfect cell's highest level, moved by r²SCAN's step from its k-point to the true top, and the gap of 1.0 eV is HSE06's by our DFT code.", "As the Fermi level rises through the gap, the defect's charge goes from +1 to −1. (+1/−1) lies 0.44 eV above the valence-band top and 0.53 eV below the conduction-band bottom. It takes more than one electron at once, but there the charge 0 lies 0.00 eV higher, so near that a negative U isn't shown.", "Counting from the valence-band top, the study from r²SCAN's energies, in the same gap, has (+1/0) at 0.39 eV; (0/−1) at 0.46 eV.", "At a charge of +1, it has 4 Si at 2.00 to 2.04 Å, where Si had 4 Si at 2.36 Å. At a charge of −1, it has 3 Si at 1.83 Å, where Si had 4 Si at 2.36 Å (of which 1 Si is now 3.16 Å away), and lies 0.8 Å off the site.", "The remaining notes are on the crystal's structure and ground state.", "Another structure of this formula, a measured one (COD 4104917) in space group Fd-3m, lies 13 meV per atom below the crystal.", "At its size, the gap in r²SCAN is typically 20 to 40% too narrow, by our tests, and can be under half the real one."]}, "run_times": {"this_property": ["Our DFT code, r²SCAN single point (4 atoms, 144 k-points): 10 s on 4 vCPUs (Intel Xeon).", "Our DFT code, HSE06 single point with band energies (4 atoms, 245 k-points, bands at 2 k-points): 12 s on 16 vCPUs (AMD EPYC).", "Our DFT code, r²SCAN single point with band energies (4 atoms, 320 k-points, bands at 4 k-points): 13 s on 4 vCPUs (Intel Xeon).", "Our DFT code, r²SCAN DFPT Γ-point phonons, permittivity and Born charges with their ground state (4 atoms, 320 k-points, 1,568-point k-mesh for the density and further k-points of its own for the field's response): 2.9 min on 4 vCPUs (Intel Xeon).", "pydefect, finite-size charge corrections, 10 runs: 2 s each on 4 vCPUs, summing to 20 s.", "Its runs, timed or not, include those on the perfect crystal, and the semilocal search for the defect's structures."]}}